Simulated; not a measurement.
{"material": "amorphous Ga₂₄Sb₉Se₆₇", "family": "selector and phase-change alloys", "design": {"base": "Se", "second": "Sb", "second_percent": 9, "third": "Ga", "third_percent": 24, "fourth": null, "fourth_percent": 0}, "nominal_atomic_percent": {"Ga": 24.0, "Sb": 9.0, "Se": 67.0}, "method": "One cell of this glass. A learned potential (a NEP) made a melt of about 100 atoms at 1400 K. The DFT code then cooled it on r²SCAN+rVV10's own forces, from 1200 to 300 K at 14 K/ps under 0.3 GPa, at Γ, with large-core PAW datasets, a cutoff of 300 eV, a smearing of 0.15 eV, steps of 10 fs and a loose convergence of the electrons. It then relaxed the atoms and the volume at 0 K, with its usual datasets. One cell's values scatter about the glass's. The load was chosen to bring six trial glasses near their measured densities when a learned potential cooled them. So fast a quench leaves more disorder than a real glass has, and the composition may really crystallise or unmix. The DFT code calculated the cells in r²SCAN+rVV10 at Γ, without spin. A cell counts as relaxed if no force is over 0.15 eV/Å. A learned potential proposes how the ions follow a strain or a field, and directions in which it slides are pinned. That can leave one cell's modulus a fifth too high. The moduli are Voigt's averages, an upper bound. Neighbours are counted within 0.4 Å of the sum of their covalent radii but not across four-membered rings, and their means are over the atoms. The mean bond length averages each kind of bond's median. The formation energy is from the elements' crystals, in the same build and at the same cutoff but on their own k-meshes, with no correction. The electrons' responses are plain r²SCAN's. ε∞ and the Born charges are by perturbation theory, on a shifted 2×2×2 mesh. The spectrum is the DFT code's, of independent electrons on a 2×2×2 mesh, with the empty bands raised by HSE06's shift. Tauc's line is fitted where α is 100,000 to 400,000 per cm. The index is at 1550 nm, from that spectrum alone. The index leaves out the defects' absorption, below the Tauc gap or under 0.25 eV in r²SCAN. From that cut up to the foot of the range of Tauc's fit, or to 0.2 eV above the cut if that is higher, ε₂ is capped by a curve of Tauc's form, (1 − cut/E)², which is scaled to meet the spectrum there, so that ε₂ falls to zero with no step. That shape is a choice. The cut, and the share of ε₂ that the cap keeps, are the whole glass's. A nearly gapless cell's index can be a fifth from the others'. In plain r²SCAN this cell's gap is 1.42 eV at Γ, but 1.31 eV on the spectrum's mesh, so a gap at Γ overstates its band gap.", "check_against_measurements": "None of these values has been checked against measurements.", "atoms_in_the_cell": {"Ga": 23, "Sb": 9, "Se": 65}, "density_g_per_cm3": 4.638, "youngs_modulus_gpa": null, "mean_coordination": 2.825, "mean_bond_length_angstrom": 2.47, "formation_energy_ev_per_atom": -0.377, "static_dielectric_constant": 15.887, "refractive_index": 2.671, "tauc_gap_ev": 1.744, "bulk_modulus_gpa": null, "shear_modulus_gpa": null, "electronic_dielectric_constant": 7.321, "hse06_gap_between_levels_at_gamma_ev": 1.926, "failures": [], "structure_relaxed_by_dft": {"cubic_cell_side_angstrom": 14.101, "positions_angstrom": {"Ga": [[2.349, 7.162, 0.127], [13.225, 5.38, 12.432], [13.191, 12.049, 3.217], [2.804, 7.595, 6.361], [13.35, 8.686, 10.698], [7.074, 8.761, 10.622], [13.166, 8.083, 6.464], [4.439, 8.409, 8.919], [1.884, 0.545, 1.448], [4.437, 12.523, 3.76], [1.49, 10.005, 9.036], [12.846, 9.005, 0.185], [1.724, 10.209, 12.061], [9.782, 9.224, 5.941], [10.107, 8.339, 12.359], [2.014, 11.009, 1.499], [0.614, 13.604, 6.587], [5.579, 0.201, 1.349], [13.391, 1.846, 13.186], [12.251, 2.125, 4.849], [4.73, 4.419, 8.072], [2.877, 1.781, 7.779], [11.598, 12.706, 6.43]], "Sb": [[4.989, 8.234, 3.04], [7.358, 6.992, 6.796], [6.168, 1.828, 5.273], [4.663, 4.855, 1.45], [2.333, 2.999, 11.994], [12.284, 5.905, 3.868], [7.847, 11.952, 4.433], [10.144, 4.911, 7.047], [13.051, 2.128, 9.193]], "Se": [[4.712, 0.698, 13.25], [9.701, 6.162, 3.893], [9.614, 13.776, 9.0], [13.93, 0.235, 2.753], [13.661, 11.643, 5.581], [6.531, 6.63, 1.685], [12.987, 13.604, 8.336], [2.834, 13.564, 7.343], [10.516, 4.626, 9.639], [13.962, 10.023, 2.126], [6.862, 4.24, 4.483], [3.15, 9.814, 7.343], [5.696, 12.493, 5.796], [2.113, 12.841, 14.071], [2.852, 6.729, 2.461], [13.351, 10.453, 12.417], [4.148, 2.625, 9.622], [7.123, 3.317, 0.288], [4.794, 8.909, 11.167], [3.059, 9.499, 13.968], [1.572, 8.139, 10.721], [6.073, 12.021, 2.035], [3.174, 6.309, 8.4], [8.175, 7.126, 11.844], [11.739, 8.885, 4.697], [11.806, 3.607, 13.102], [11.127, 2.33, 6.896], [2.075, 11.837, 10.406], [7.343, 0.033, 8.748], [12.193, 3.448, 2.929], [7.468, 12.221, 12.76], [6.618, 9.111, 8.129], [3.998, 3.232, 6.008], [10.156, 1.062, 10.87], [14.051, 6.801, 0.213], [12.655, 5.601, 6.569], [12.49, 13.817, 13.852], [4.784, 6.86, 5.238], [7.38, 2.078, 7.538], [9.001, 3.91, 3.47], [10.836, 12.327, 3.116], [10.617, 8.461, 0.574], [3.787, 0.76, 2.976], [9.563, 11.475, 6.844], [10.387, 10.514, 11.205], [0.762, 2.883, 7.444], [8.207, 11.003, 10.651], [11.841, 6.958, 11.097], [6.838, 5.311, 8.697], [6.476, 2.096, 12.496], [10.725, 0.074, 4.665], [0.476, 1.361, 4.971], [0.911, 7.675, 5.034], [0.776, 4.75, 10.839], [0.593, 1.047, 11.221], [7.895, 9.342, 4.36], [1.161, 2.674, 0.495], [9.24, 12.329, 0.08], [10.256, 0.39, 0.186], [8.989, 3.009, 10.359], [9.747, 7.699, 7.843], [7.56, 1.498, 1.745], [2.682, 10.971, 3.77], [13.193, 9.644, 8.417], [3.805, 5.565, 13.157]]}}, "notes_on_the_results": {"why_null": "Values of youngs_modulus_gpa, bulk_modulus_gpa and shear_modulus_gpa that aren't known to be sound are left out."}, "run_times": ["melt and quench on a learned NEP in LAMMPS, and an anneal on PET-MAD-S 1.6, of which only 4 hot melts are used here, 6 runs (97 to 103 atoms): 1,244 to 1,467 s each on 4 vCPUs (AMD EPYC).", "r²SCAN+rVV10 dynamics in the DFT code, for one of a quench's four stages, 16 runs (97 to 103 atoms): 209 to 265 s each on one H100.", "r²SCAN+rVV10 relaxation, 4 runs (97 to 103 atoms): 318 to 551 s each on 8 vCPUs (Intel Xeon).", "r²SCAN optical spectrum and HSE06 levels in the DFT code, 4 runs (97 to 103 atoms): 129 to 299 s each on 16 vCPUs (AMD EPYC, Intel Xeon).", "r²SCAN+rVV10 elastic constants in the DFT code, with the ions' moves proposed by the learned potential PET-MAD-S 1.6, 4 runs (97 to 103 atoms): 156 to 376 s each on 16 vCPUs (AMD EPYC, Intel Xeon).", "r²SCAN response to a field in the DFT code, 4 runs (97 to 103 atoms): 21 to 28 s each on one H100.", "r²SCAN+rVV10 force constants in the DFT code, along moves proposed by the learned potential PET-MAD-S 1.6, 4 runs (97 to 103 atoms): 114 to 216 s each on 16 vCPUs (AMD EPYC)."]}